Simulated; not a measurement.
{"formula": "Sc2TiPt3", "space_group": "Immm", "property": "plasma frequency and Fermi velocity", "method": {"name": "r²SCAN", "program": "The DFT code and BoltzTraP2 26.3.1", "known_error": "In our tests on 28 metals, its plasma frequencies missed the measured ones by 13% in the median and were mostly too high, most of all in the magnets Fe and FeSn, at 1.7 and 2.6 times the measured."}, "notes": ["BoltzTraP2 interpolated the bands from 941 irreducible k-points. The sums over the Fermi surface are at 300 K, without spin–orbit coupling. The plasma frequency is Drude's, unscreened. All electrons are taken to have one mean free path λ, which isn't calculated. Correlations that make electrons heavier are left out."], "values": {"plasma_frequency_eV": 3.66, "rms_fermi_velocity_1e5_m_per_s": 4.45, "resistivity_times_mean_free_path_1e-16_ohm_m2": 18.2, "lowest_plasma_frequency_eV": 1.8, "highest_plasma_frequency_eV": 5.01, "resistivity_times_mean_free_path_along_best_axis_1e-16_ohm_m2": 11.1, "resistivity_times_mean_free_path_along_worst_axis_1e-16_ohm_m2": 59.4}, "structure": {"cell": {"a": 3.294, "b": 4.314, "c": 14.824}, "sites": [["Sc", "4i", 0, 0, 0.3241], ["Ti", "2b", 0, 0.5, 0.5], ["Pt", "2d", 0.5, 0, 0.5], ["Pt", "4i", 0, 0, 0.1366]], "relaxed_in": "r²SCAN", "starting_structure": "a calculated one from the Alexandria database"}, "ground_state": {"method": "r²SCAN", "program": "dft", "energy_above_hull_meV_per_atom": 0, "magnetic_order": "none"}, "notes_on_the_results": {"notes": ["The plasma frequency is 5.01 eV along a, 3.44 along b and 1.80 along c, with a root mean square of 3.66. On their own k-mesh, these sums have 0.45 states per eV and atom at the Fermi level.", "The resistivity times λ is 11.1 × 10⁻¹⁶ Ω m² along a, 17.1 along b and 59.4 along c, with a harmonic mean of 18.2."]}, "run_times": {"this_property": ["r²SCAN single point with band energies (6 atoms, 405 k-points, bands at 142 k-points): 15 s on 4 vCPUs (AMD EPYC).", "r²SCAN single point with band energies, 4 runs (6 atoms, 405 k-points): from 8 s (bands at 312 k-points) to 13 s (bands at 941 k-points) on 16 vCPUs (AMD EPYC), summing to 41 s.", "BoltzTraP2, band interpolation and Boltzmann transport, 3 runs (6 atoms, 5 bands): from 5 s (142 irreducible k-points) to 7 s (941 irreducible k-points) on 4 vCPUs (AMD EPYC), summing to 17 s.", "Together these used 13 vCPU-minutes."]}}